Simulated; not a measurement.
{"formula": "La2Ni4AgSi3", "space_group": "P-4m2", "property": "electric field gradients and quadrupole couplings", "method": {"name": "r²SCAN", "program": "our DFT code", "known_error": "In our tests on 74 crystals, 83 quadrupole couplings of various elements lay typically 10% from the measured ones, and within 25% four times in five, though small ones can be far off."}, "notes": ["The gradients are for atoms at rest. Vzz is the tensor's principal value of largest size. A coupling is the size of eQVzz/h, for the isotope's tabulated quadrupole moment Q (Stone, IAEA, INDC(NDS)-0833, 2021). A site's number counts its element's sites in the structure's order."], "caution": "Some of these results are doubtful; see the notes after them.", "values": {"sites": {"La": {"Vzz_1e21_V_per_m2": -5.91, "asymmetry": 0.55, "Vzz_axis": "at right angles to c", "isotope": "139La", "quadrupole_coupling_size_MHz": 29.5, "highest_NQR_line_MHz": 6.11}, "Ni1": {"Vzz_1e21_V_per_m2": 0.35, "asymmetry": 0.0, "isotope": "61Ni", "quadrupole_coupling_size_MHz": 1.37, "highest_NQR_line_MHz": 0.687}, "Ni2": {"Vzz_1e21_V_per_m2": 1.53, "asymmetry": 0.0, "isotope": "61Ni", "quadrupole_coupling_size_MHz": 5.99, "highest_NQR_line_MHz": 3.0}, "Ni3": {"Vzz_1e21_V_per_m2": 1.94, "asymmetry": 0.37, "isotope": "61Ni", "quadrupole_coupling_size_MHz": 7.6, "highest_NQR_line_MHz": 3.89}, "Ag": {"Vzz_1e21_V_per_m2": 9.49, "asymmetry": 0.0}, "Si1": {"Vzz_1e21_V_per_m2": -1.74, "asymmetry": 0.0}, "Si2": {"Vzz_1e21_V_per_m2": 0.42, "asymmetry": 0.89}}}, "structure": {"cell": {"a": 4.166, "c": 9.631}, "sites": [["La", "2g", 0, 0.5, 0.246], ["Ni", "1a", 0, 0, 0], ["Ni", "1b", 0.5, 0.5, 0], ["Ni", "2g", 0, 0.5, 0.6423], ["Ag", "1c", 0.5, 0.5, 0.5], ["Si", "1d", 0, 0, 0.5], ["Si", "2g", 0, 0.5, 0.8833]], "relaxed_in": "r²SCAN", "starting_structure": "a guess, made by putting other elements into a known structure and scaling its cell"}, "ground_state": {"method": "r²SCAN", "program": "our DFT code", "energy_above_hull_meV_per_atom": 84, "magnetic_order": "none"}, "notes_on_the_results": {"notes": ["The gradient at Ni1, Ni2 and Ni3 is less sure than the known error says. In our repeats of gradients over 0.3 × 10²¹ V/m² that passed our other checks, our DFT code's and VASP's sizes differed by over a quarter at 17 of 48 sites of Ni and 12 of 44 of Ir, against 4% of all others.", "At Ni1, Ni2, Ni3, Ag, Si1 and Si2, a coarser mesh of k-points may change the gradient by up to a quarter, or by 0.04 × 10²¹ V/m² where it is small.", "Where the asymmetry is near 1, Vzz's sign and axis say little."]}, "run_times": {"this_property": ["Our DFT code, r²SCAN single point with electric field gradients (10 atoms, 2,352 k-points): 26 s on 16 vCPUs (AMD EPYC).", "Our DFT code, r²SCAN single point with electric field gradients (10 atoms, 1,152 k-points): 52 s on 4 vCPUs (AMD EPYC).", "Together these used 10 vCPU-minutes."]}}